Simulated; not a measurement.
{"formula": "Mg7Zr", "space_group": "I4/mmm", "property": "plasma frequency and Fermi velocity", "method": {"name": "r²SCAN", "program": "The DFT code and BoltzTraP2 26.3.1", "known_error": "In our tests on 28 metals, its plasma frequencies missed the measured ones by 13% in the median and were mostly too high, most of all in the magnets Fe and FeSn, at 1.7 and 2.6 times the measured."}, "notes": ["BoltzTraP2 interpolated the bands from 1171 irreducible k-points. The sums over the Fermi surface are at 300 K, without spin–orbit coupling, averaged over magnetic domains. The plasma frequency is Drude's, unscreened. All electrons are taken to have one mean free path λ, which isn't calculated. Correlations that make electrons heavier are left out.", "These are the figures of the magnetic order that is given, and can change much with that order."], "caution": "The crystal's structure or ground state is in some doubt; see the notes after the results.", "values": {"plasma_frequency_eV": 3.63, "rms_fermi_velocity_1e5_m_per_s": 5.07, "resistivity_times_mean_free_path_1e-16_ohm_m2": 20.3, "lowest_plasma_frequency_eV": 3.09, "highest_plasma_frequency_eV": 3.87, "resistivity_times_mean_free_path_along_best_axis_1e-16_ohm_m2": 18.0, "resistivity_times_mean_free_path_along_worst_axis_1e-16_ohm_m2": 27.3}, "structure": {"cell": {"a": 4.528, "c": 17.384}, "sites": [["Mg", "2a", 0, 0, 0], ["Mg", "4e", 0, 0, 0.2562], ["Mg", "8g", 0, 0.5, 0.1239], ["Zr", "2b", 0, 0, 0.5]], "relaxed_in": "r²SCAN", "starting_structure": "a calculated one from the Alexandria database"}, "ground_state": {"method": "r²SCAN", "program": "dft", "energy_above_hull_meV_per_atom": 17, "magnetic_order": "antiferromagnetic"}, "notes_on_the_results": {"notes": ["The plasma frequency is 3.87 eV in the ab plane and 3.09 along c, with a root mean square of 3.63. On their own k-mesh, these sums have 0.44 states per eV and atom at the Fermi level.", "The resistivity times λ is 18.0 × 10⁻¹⁶ Ω m² in the ab plane and 27.3 along c, with a harmonic mean of 20.3.", "The remaining notes are on the crystal's structure and ground state.", "Learned potentials relaxed some other structures of this formula and put them higher, and DFT didn't calculate them, so one may still be lower.", "Only some starts reach its moments, and DFT often gives such a metal moments that the real one lacks, so this one's may not be real."]}, "run_times": {"this_property": ["r²SCAN single point with band energies, 8 runs (16 atoms, 288 k-points, spin-polarised): from 39 s (bands at 168 k-points) to 72 s (bands at 586 k-points) on 16 vCPUs (AMD EPYC), summing to 7.2 min.", "BoltzTraP2, band interpolation and Boltzmann transport, 4 runs (16 atoms, 22 bands): from 5 s (58 irreducible k-points) to 12 s (1,171 irreducible k-points) on 4 vCPUs (Intel Xeon), summing to 35 s.", "Together these used 2.0 vCPU-hours."]}}